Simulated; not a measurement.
{"formula": "Rb2PaUSe4", "space_group": "P2/m", "property": "magnetic ground state among collinear orders", "method": {"name": "r²SCAN+rVV10", "program": "dft", "known_error": "On compounds of Ce, Yb and the actinides in our tests, it told rightly whether a magnet has a net moment or is an antiferromagnet in 29 of 41, and gave moments to 30 of 43 that have no magnetic order. Its competing phases and elements may have used any of our builds. Put on one zero, their energies agreed within 0.13 meV per atom in nine of ten, but about one magnetic run in fifty ended in another state."}, "notes": ["The moments are spins alone, and a site's is that within a sphere whose radius is about 0.4 of its atom's shortest bond.", "A label such as Se2 counts that element's sites, in the structure's order.", "The values with spin–orbit coupling rest on a further run, with no atom moved and the spins started along c. All the others leave it out. A small change in an actinide's spin doesn't show that the coupling matters little.", "Few compounds of Pa have been made, so a missing competing phase is likelier than usual.", "A partly filled 5f shell has several states in r²SCAN, and a calculation can end in one that is up to 0.1 eV per atom above the lowest, with another gap and another ranking of the magnetic orders.", "The moments on protactinium and uranium are the spins alone, without the orbital moment, which opposes the spin and is usually as large or larger. The real moments on protactinium and uranium, and their order, may be quite different, or they may vanish.", "r²SCAN puts the filled 5f levels of protactinium and uranium too high and the empty ones too low, which can close a gap.", "r²SCAN+rVV10 can give a metal moments that are too large, or that the real one lacks, and can choose the wrong order."], "caution": "Some of these results are doubtful; see the notes after them.", "structure": {"cell": {"a": 7.33, "b": 4.188, "c": 8.402, "beta": 106.52}, "sites": [["Rb", "1a", 0, 0, 0], ["Rb", "1e", 0.5, 0.5, 0], ["Pa", "1f", 0, 0.5, 0.5], ["U", "1g", 0.5, 0, 0.5], ["Se", "2m", 0.2333, 0, 0.7053], ["Se", "2n", 0.2606, 0.5, 0.2947]], "relaxed_in": "r²SCAN+rVV10", "starting_structure": "a calculated one from the Alexandria database"}, "values": {"magnetic_order": "antiferromagnetic", "kind_of_order_is_decided_in_this_method": false, "net_moment_μB_per_formula_unit": 0.0, "site_moments_μB": {"Pa": [1.31, -1.31], "U": [2.65, -2.65], "Se2": [0.03, -0.03]}, "with_spin_orbit": {"sizes_of_spin_moments_μB": {"Pa": 1.2, "U": 2.52}}, "without_it_on_the_same_k_points": {"sizes_of_spin_moments_μB": {"Pa": 1.3, "U": 2.65}}, "list_of_orders": [{"order": "the ground state's order (spins opposed in none of the Pa–Pa pairs at 4.19 Å, none of the U–U pairs at 4.19 Å, none of the Pa–U pairs at 4.22 Å, none of the Pa–Pa pairs at 7.33 Å and all at 8.40 Å)", "energy_meV_per_magnetic_atom": -3.8}, {"order": "parallel spins", "energy_meV_per_magnetic_atom": 0}, {"order": "parallel spins with another filling of the orbitals", "energy_meV_per_magnetic_atom": 6.2}, {"order": "spins opposed in all of the Pa–Pa pairs at 4.19 Å, all of the U–U pairs at 4.19 Å, half of the Pa–U pairs at 4.22 Å, all of the Pa–Pa pairs at 7.33 Å and none at 8.40 Å", "energy_meV_per_magnetic_atom": 75}]}, "ground_state": {"method": "r²SCAN+rVV10", "program": "dft", "energy_above_hull_meV_per_atom": 15}, "notes_on_the_results": {"notes": ["By their coarse meshes of k-points, the list's energies can be several meV off.", "The magnetic order is undecided, since the lowest states are too close to rank with confidence. One of them has a net moment of 5.0 μB per formula unit, and the values are for another. Spins are parallel out to 8.38 Å, and opposed in all of the Pa–Pa pairs at 8.40 Å and in all of the U–U pairs at 8.40 Å. The spins form alternating (001) layers, 8.1 Å apart.", "This is the lowest state found from 15 collinear starts. The list's distances and energies, per Pa or U atom, are from rougher runs with fewer k-points, on the structure relaxed from parallel spins. With the full k-points, and relaxed only where that promised a gain, this state lies 2.8 meV per Pa or U atom below parallel spins. Relaxing this order promised next to no gain, so its structure is the one to which the parallel start relaxed. The list leaves out further states, from +40 up.", "Spin–orbit coupling takes the ground state's density of states at the Fermi level from 0.35 to 0.42 per eV per atom."]}}